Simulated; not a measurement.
{"fragment": "H", "formula": "H", "covered_by": "cod*, 3 in the cell, or 1.9 a nm²", "abbreviations": {"cod": "1,5-cyclooctadiene, C8H12"}, "face": "Ru(0001)", "about": "Part of a network of reactions for the thermal atomic layer deposition of Ru on itself. The slab was cut from the crystal at rev-vdW-DF2's lattice (a = 2.711, c = 4.276 Å), and is 6.4 Å thick, with its lowest 50% of atoms held. In rev-vdW-DF2's tests of this slab with Cl, CO and an adatom, a finer k-mesh than the energies' moved an energy of adsorption by up to 0.01 eV (0.5%), a wider cell (where the site was the same) by 0.01 eV (0.6%), and more held layers by 0.07 eV (3.3%), where the percentages are of those energies' mean size.", "method": "Plane-wave PAW DFT in our DFT code. rev-vdW-DF2 made the structures and vibrations, from starts that learned potentials proposed, and r²SCAN+rVV10, optB88-vdW and RPBE are single points on those structures. optB88-vdW is close kin to rev-vdW-DF2, so their agreement shows little. RPBE has no dispersion, so it binds large fragments too weakly, to the slab and to each other. A star marks what is adsorbed. Energies are electronic, with no zero-point energy unless they say so. PET-MAD ran with D3 dispersion. The slab is Ru100, with its lowest 50 atoms held, in a cell of 1.59 nm² by 25 Å, with a dipole correction. Its k-mesh is 2×2 shifted for structures and 3×3 shifted for energies, which are extrapolated from a Gaussian smearing of 0.2 eV. Each energy had a search for lower electronic states. rev-vdW-DF2's also tested for a magnet, and the other methods have spin only where it found one. In a bond or a structure the slab's atoms are marked (s) and the layer's (l), and z is from the slab's highest atom under the layer alone. Atoms count as bonded within 1.22 times the sum of their covalent radii plus 0.1 Å, and hollows of different stacking aren't told apart. Wavenumbers are with the slab held still, so by the reduced mass the stretch of a bond to one of its atoms is too low, by up to about half where that atom is much the lighter. The layer is held still too, so the stretch of a heavy atom's bond to one of its light atoms can be several times too low. The layer's copies are spectators, and whatever the equation names is added to them. Every structure has that same count, which stay whole on the slab but are arranged anew, and its energy is taken against the layer alone, as its own search arranged it, which needn't be the lowest way. What is added can squeeze the spectators into the rest of a small cell, which can cost more than on a wide face at this coverage. Only a metal atom that is added, bare or in a complex, may bond to spectators, and not if one of its ligands is their like. Any other bond to one counts as another species, and so as another step. Whether such a layer would form, or last at a process's temperature, isn't tested here.", "the_layer_alone_in_rev-vdW-DF2": {"copies_by_their_bonds": {"C to 2 Ru (×4); H to 1 Ru (×4)": 1, "C to 1 Ru (×4); H to 1 Ru (×2)": 1, "C to 1 Ru (×4); H to 1 Ru": 1}}, "known_errors": ["Against 9 binding energies of H, O and small molecules on Ru, Rh and Ir, derived from measurements, the mean absolute error was 0.33 eV (29% of the mean size) in rev-vdW-DF2, 0.49 (43%) in r²SCAN+rVV10, 0.33 (29%) in optB88-vdW and 0.29 (25%) in RPBE. In rev-vdW-DF2, all of them were too strong. RPBE's error is mostly that of NH₃ and two alkanes, which it binds too weakly or not at all. In rev-vdW-DF2, 7 differences between them of over 0.2 eV (0.61 on average) were 25% off, and 100% had the right sign. So rev-vdW-DF2 missed our pass mark (0.2 eV and 25%, with differences under 50% off and 85% right in sign). Trends between faces are barely tested. No measured case had a halogen, a precursor or a large ligand, or was on Mo or a compound.", "That check is of clean faces. Among spectators only two values were checked, water's binding among O on Ru and CO's barrier to burning among O on Rh (with 0.44 of a layer, against the measured 0.5), and the mean absolute error was 0.18 eV (20% of the mean size) in rev-vdW-DF2, 0.33 (37%) in r²SCAN+rVV10, 0.18 (21%) in optB88-vdW and 0.27 (30%) in RPBE. These are too few for a pass.", "A lower arrangement may exist. A fragment that is no step's reactant has seldom had such a start.", "Of 161 random states and tops on covered faces, a search twice as long from another seed found one lower by over 0.1 eV for 29 (18%), by 1.12 eV at most, and only a higher one for 25. It found one for 1 of the 2 that had none.", "In 14 random cases with no spin in the narrower cells, VASP's r²SCAN+rVV10 gave the saddles' heights over their two ends within 0.008 eV of this program's on average (1.0% of their mean size), and 0.04 eV at worst."], "search": "The learned potential PET-MAD relaxed 73 starts, and then 32 changes to the lowest. Some were set aside, as a spectator broke up (10 starts); it bonded to a spectator (1 start). Another learned potential relaxed the lowest again. DFT relaxed 4 of the proposed structures.", "reaction": "0.5 H2(g) → H*", "its_energy_eV": {"covered": {"rev-vdW-DF2": -0.5, "r²SCAN+rVV10": -0.57, "optB88-vdW": -0.39, "RPBE": -0.37, "range": "0.20 eV, 44% of their mean size (0.18 eV without RPBE)", "signs": "agree"}, "clean": {"rev-vdW-DF2": -0.62, "r²SCAN+rVV10": -0.73, "optB88-vdW": -0.56, "RPBE": -0.47}}, "rise_from_the_clean_face_eV": {"rev-vdW-DF2": 0.12, "r²SCAN+rVV10": 0.16, "optB88-vdW": 0.16, "RPBE": 0.1, "range": "0.06 eV, 44% of their mean size (0.04 eV without RPBE)", "signs": "agree"}, "in_rev-vdW-DF2": {"bonded": "H to 3 Ru", "bonded_on_the_clean_face": "H to 3 Ru", "bonds_to_the_slab_Å": {"H1–Ru(s)": [1.9, 1.9, 1.92]}, "bader_charge_e": -0.28, "work_function_eV": {"the_layer_alone": 3.24, "with_it": 3.22}, "wavenumbers_cm-1": "741 783 1126", "to_the_nearest_spectators_Å": ["H1–H(l) 2.61", "H1–H(l) 2.86", "H1–H(l) 3.05"], "structure_Å": "H1 0.00 0.00 0.60; Ru(s) -1.34 0.75 -0.52; Ru(s) -0.04 -1.56 -0.52; Ru(s) 1.36 0.74 -0.51; H(l) -0.81 -1.94 2.14; H(l) -2.55 0.33 1.86; H(l) 0.27 2.94 1.39"}, "notes": ["Some of the clean face's values are from a cell of another width."], "run_times": ["a search for a fragment's layers with the learned potential PET-MAD (260 atoms): 7,534 s on 16 vCPUs (AMD EPYC).", "anneals by molecular dynamics, and relaxations with a learned potential, and not DFT (160 atoms): 138 s on one shared H100.", "relaxations with a learned potential, and not DFT, 2 runs (160 to 161 atoms): 2 s each on one shared H100.", "rev-vdW-DF2 relaxation of a slab in our DFT code, 9 runs (160 to 161 atoms): 217 to 954 s each on 16 vCPUs (AMD EPYC, Intel Xeon).", "rev-vdW-DF2 single point on a slab in our DFT code, with a search for lower electronic states, 3 runs (160 to 161 atoms): 218 to 1,306 s each on 16 vCPUs (AMD EPYC, Intel Xeon).", "a search for a fragment's poses with the learned potential PET-MAD (101 atoms): 45 s on 16 vCPUs (AMD EPYC).", "a search for a fragment's poses among spectators with the learned potential PET-MAD (161 atoms): 401 s on 16 vCPUs (AMD EPYC).", "r²SCAN+rVV10 single point on a slab in our DFT code, with a search for lower electronic states, 2 runs (160 to 161 atoms): 399 to 533 s each on 16 vCPUs (AMD EPYC).", "optB88-vdW single point on a slab in our DFT code, with a search for lower electronic states, 2 runs (160 to 161 atoms): 144 to 208 s each on 16 vCPUs (AMD EPYC, Intel Xeon).", "RPBE single point on a slab in our DFT code, with a search for lower electronic states, 2 runs (160 to 161 atoms): 121 to 162 s each on 16 vCPUs (AMD EPYC, Intel Xeon).", "rev-vdW-DF2 force constants of an adsorbate by finite differences in our DFT code (161 atoms): 239 s on 16 vCPUs (AMD EPYC)."]}